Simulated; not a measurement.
{"formula": "ZrAgZn10", "space_group": "Pmmm", "property": "optical response and colour of a metal", "method": {"name": "r²SCAN", "program": "dft", "known_error": "In our tests on 21 metals, its reflectance near 633 nm missed the measured one by 4 percentage points in the median, but by 19 to 28 in copper, TiN and AuAl₂, and in an earlier test by 38 in VN."}, "notes": ["The spectrum is that of independent particles, without local fields or spin–orbit coupling. The free electrons' damping isn't calculated, but taken as 0.1 eV. The transitions between bands are smeared by 0.1 eV, and their lifetimes, which would smooth peaks and dips, are left out.", "A reflectance is a flat surface's at normal incidence, and the colour is that of its mirror reflection in daylight. They and ε are means over polarisations. The film is free-standing and has that mean ε, and the sunlight is AM1.5G. The sphere is far smaller than the wavelength, and a value for a range is a mean over photon energy. The dip is the lowest clear local minimum from 390 to 750 nm, and its place is only rough.", "The lowest plasmon is taken as the first energy at which ε₁ rises through zero with an ε₂ under 2, or under 5 if that zero is sharp. The strongest peak of energy loss can lie far higher. Over 8 eV ε₁ often grazes zero, so the plasmon can be many eV wide, and another zero could have counted. Its energy hasn't been tested against measurement."], "values": {"unscreened_plasma_energy_of_free_electrons_eV": 4.25, "least_unscreened_plasma_energy_over_polarisations_eV": 3.69, "polarisation_of_plasmon_and_onset": "along a", "lowest_plasmon_eV": 12.19, "interband_onset_eV": null, "reflectance_percent": {"450 nm": 62, "550 nm": 57, "633 nm": 52, "650 nm": 51}, "permittivity_at_633_nm": {"ε1": 8.6, "ε2": 24}, "dip_in_reflectance": {"wavelength_nm": 660, "reflectance_percent": 51}, "interband_ε2": {"0.5 eV": 47, "0.75 eV": 39, "1 eV": 35, "1.25 eV": 28, "1.5 eV": 26, "2 eV": 24, "3 eV": 24, "5 eV": 5.6}, "colour_CIELAB": {"L*": 80, "a*": -1, "b*": -5, "C*": 5}, "sunlight_absorbed_by_an_opaque_piece_percent": 40, "daylight_through_a_10_nm_film_percent": 15, "width_of_hyperbolic_range_eV": 0.0, "absorption_of_a_small_sphere_in_water_um2_per_um3": {"400 to 700 nm": 9.2, "700 to 1350 nm": 5.0}, "mean_interband_ε2_from_800_to_2500_nm": 34}, "structure": {"cell": {"a": 4.174, "b": 5.016, "c": 8.867}, "sites": [["Zr", "1a", 0, 0, 0], ["Ag", "1g", 0, 0.5, 0.5], ["Zn", "1d", 0.5, 0, 0.5], ["Zn", "1f", 0.5, 0.5, 0], ["Zn", "2q", 0, 0, 0.3408], ["Zn", "2r", 0, 0.5, 0.1832], ["Zn", "4v", 0.5, 0.2403, 0.2372]], "relaxed_in": "r²SCAN", "starting_structure": "a calculated one from the Alexandria database"}, "ground_state": {"method": "r²SCAN", "program": "dft", "energy_above_hull_meV_per_atom": 78, "magnetic_order": "none"}, "notes_on_the_results": {"notes": ["The free electrons' plasma energy is 4.25 eV (5.1 along a, 3.7 along b and 3.8 along c). The plasmon is given for light polarised along a, where the crystal conducts best. That polarisation's ε₁ first rises through zero at 1.65 eV, but with an ε₂ of 19 that is too damped to count as a plasmon. The lowest zero that is sharp, or has little loss, is the plasmon at 12.19 eV.", "Up to 8 eV, the mean ε₂ of the transitions between bands has a local peak of 30 at 2.6 eV. For light polarised along a, the ε₂ of the transitions between bands is already over 1 at 0.3 eV, the lowest energy that is looked at, so no onset is given. A clear window, in which it stays under 1 just above the plasmon, is looked for only where the plasmon lies under 5 eV.", "At 633 nm, depending on the polarisation, it reflects 48% along a, 57% along b and 50% along c, a contrast of 9 points.", "The absorption of a small sphere of it in water has no strong, clear peak between 0.5 and 5 eV, but rises to 62 μm² per μm³ by 5 eV. The sphere's plasmon needs ε₁ near −3.5 and a small ε₂.", "From 0.68 eV to 1.64 eV, ε₁ is negative for one polarisation and positive for another, and that is the widest of several such stretches. But to count as hyperbolic it has to be larger in size than ε₂ in both, and no such range is 0.05 eV wide. Within that stretch it comes nearest at 1.02 eV, where ε is −17 + 29i along a, 13 + 30i along b and −0.42 + 51i along c."]}, "run_times": {"this_property": ["r²SCAN single point with independent-particle optics (12 atoms, 336 k-points, 168-point k-mesh for the optics, 140 bands, k·p interpolation between the k-points): 2.8 min on 4 vCPUs (Intel Xeon)."]}}